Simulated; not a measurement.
{"formula": "La2MgAg4In3", "space_group": "P-4m2", "property": "relaxed structure and formation energy", "method": {"name": "r²SCAN", "program": "dft", "known_error": "On alloys and other crystals with few anions or none in our tests, it missed measured formation enthalpies by 0.05 eV per atom and volumes by 1.5% on average. Its competing phases and elements may have used any of our builds. Put on one zero, their energies agreed within 0.13 meV per atom in nine of ten, but about one magnetic run in fifty ended in another state."}, "notes": ["The hull is built from a list of measured and predicted phases of these elements, in the same method. Most of those were relaxed by a learned potential and then loosely by DFT, which in a few left the potential's cell as it was.", "In our tests the cohesive energies of 22 transition metals missed by 0.4 eV per atom on average, and a compound carries its elements' errors in proportion.", "The states at the Fermi level are averaged over about 0.1 eV.", "A label such as Ag1 counts that element's sites, in the structure's order.", "The formation energy is relative to double hcp La, hcp Mg, fcc Ag and tetragonal In.", "Our list of phases has no other structure of this formula, so none was compared."], "structure": {"cell": {"a": 4.642, "c": 11.329}, "sites": [["La", "2g", 0, 0.5, 0.2618], ["Mg", "1a", 0, 0, 0], ["Ag", "1c", 0.5, 0.5, 0.5], ["Ag", "1d", 0, 0, 0.5], ["Ag", "2g", 0, 0.5, 0.8679], ["In", "1b", 0.5, 0.5, 0], ["In", "2g", 0, 0.5, 0.6329]], "relaxed_in": "r²SCAN", "before_relaxation": {"source": "a calculated one from the Alexandria database", "space_group": "P-4m2", "cell": {"a": 4.654, "c": 11.465}, "sites": [["La", "2g", 0, 0.5, 0.2605], ["Mg", "1a", 0, 0, 0], ["Ag", "1c", 0.5, 0.5, 0.5], ["Ag", "1d", 0, 0, 0.5], ["Ag", "2g", 0, 0.5, 0.8669], ["In", "1b", 0.5, 0.5, 0], ["In", "2g", 0, 0.5, 0.6334]]}}, "values": {"formation_energy_eV_per_atom": -0.36, "energy_above_hull_meV_per_atom": 71, "cohesive_energy_eV_per_atom": 3.18, "band_gap_eV": 0.0, "states_at_fermi_level_per_eV_per_atom": 0.67, "unenhanced_sommerfeld_coefficient_mJ_per_K2_per_mol_of_atoms": 1.58, "density_g_per_cm3": 7.33, "volume_Å3_per_atom": 24.41, "magnetic_order": "none", "dimensions_of_bonding": 3, "is_polar": false, "nearest_neighbours_Å": {"Ag–In": 2.66, "Mg–Ag": 2.76, "La–In": 3.49}, "neighbours": {"La": "6 In (4 at 3.49 and 2 at 3.77 Å), 8 Ag (4 at 3.56 and 4 at 3.60 Å) and 2 Mg at 3.77 Å", "Mg": "4 Ag at 2.76 Å, 4 In at 3.28 Å and 4 La at 3.77 Å [distorted cuboctahedron]", "Ag1 and Ag2": "4 In at 2.77 Å, 4 Ag at 3.28 Å and 4 La at 3.56 Å [distorted cuboctahedron]", "Ag3": "3 In (1 at 2.66 and 2 at 2.76 Å), 2 Mg at 2.76 Å and 4 La at 3.60 Å", "In1": "4 Ag at 2.76 Å, 4 Mg at 3.28 Å and 4 La at 3.77 Å [distorted cuboctahedron]", "In2": "5 Ag (1 at 2.66 and 4 at 2.77 Å) and 4 La at 3.49 Å"}, "lowest_mixture_of_other_formulas": [{"formula": "La2AgIn3", "space_group": "P3m1", "share_of_atoms": 0.6, "formation_energy_eV_per_atom": -0.631, "structure_is_from": "our own calculations"}, {"formula": "MgAg3", "space_group": "Cmcm", "share_of_atoms": 0.4, "formation_energy_eV_per_atom": -0.13, "structure_is_by_analogy": true}], "energy_above_that_mixture_meV_per_atom": 71}, "notes_on_the_results": {"notes": ["DFT reaches this structure both by itself and after a learned potential has taken the relaxation's first steps. No distortion of lower symmetry was looked for, except any that an order of spins or orbitals brings, so the crystal may be unstable against one.", "No lower state came from starting with parallel or opposed spins."]}, "run_times": {"relaxation_and_ground_state": ["The learned potential PET-MAD, first guess at the structure, which DFT may not use (10 atoms): 15 s on 4 vCPUs (AMD EPYC).", "r²SCAN single point, 10 runs: from 17 s (10 atoms, 128 k-points, light settings) to 77 s (20 atoms, 64 k-points, spin-polarised, light settings) on 4 vCPUs (Intel Xeon), summing to 7.6 min.", "r²SCAN single point, 2 runs (20 atoms, 64 k-points, spin-polarised, light settings): 13 to 16 s each on 16 vCPUs (AMD EPYC).", "r²SCAN relaxation, 2 runs (10 atoms): 9 s (243 k-points, 7 steps) and 36 s (384 k-points, 6 steps) on 16 vCPUs.", "r²SCAN relaxation (10 atoms, 64 k-points, 7 steps): 41 s on 4 vCPUs (Intel Xeon).", "r²SCAN single point with band energies (10 atoms, 196 k-points, bands at 101 k-points): 20 s on 16 vCPUs (Intel Xeon).", "Together these used 59 vCPU-minutes."]}}